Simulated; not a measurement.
{"formula": "PdSe2", "space_group": "P2_1/c", "property": "point defect", "of": {"defect": "interstitial H"}, "method": {"name": "HSE06 supercell at one k-point, with the atoms held where r²SCAN+rVV10 left them after a search in PBEsol, and corrected for its size", "program": "VASP 6.6.1, with our DFT code for the band gap and the permittivities, and pydefect 0.10.1 for the correction", "known_error": "Hydrogen's levels were 0.09 eV from measured ones on average in eight semiconductors."}, "notes": ["Charges from +1 to −1 were calculated, in a supercell of 48 atoms whose images lie 10.1 Å apart. There, at one mean-value k-point, away from Γ, VASP relaxed twelve defect structures with PBEsol, and then, with r²SCAN+rVV10, the best at each charge that the defect held. A relaxation stops, often at its first step in the second functional, once it is predicted to gain under 4 meV more in the first or 8 meV in the second, and that gain is counted. One that runs out of steps may have up to 50 meV left. The size correction (after Kumagai and Oba) uses a static permittivity of 9.0 to 18.1 by axis.", "Only the nearest neighbours are listed, so longer bonds may be left out."], "caution": "The crystal's structure or ground state is in some doubt; see the notes after the results.", "structure": {"cell": {"a": 4.176, "b": 5.723, "c": 5.88, "beta": 110.62}, "sites": [["Pd", "2a", 0, 0, 0], ["Se", "4e", 0.191, 0.1098, 0.6658]], "relaxed_in": "r²SCAN+rVV10", "starting_structure": "a calculated one from the Alexandria database"}, "values": {"host_band_gap_eV": 1.04, "stable_charges": [1, -1], "transition_levels": [{"charges": "+1/-1", "above_valence_band_eV": 0.65, "below_conduction_band_eV": 0.39}]}, "ground_state": {"method": "r²SCAN+rVV10", "program": "our DFT code", "energy_above_hull_meV_per_atom": 10, "magnetic_order": "none"}, "notes_on_the_results": {"notes": ["VASP then ran HSE06 on three of the defect's structures and on the perfect cell, with the atoms held. Those are the states that were stable in r²SCAN or might become so, and the hybrid hasn't tested any other charge. The valence-band top is the perfect cell's highest level, moved by r²SCAN's step from its k-point to the true top, and the gap of 1.0 eV is HSE06's by our DFT code.", "As the Fermi level rises through the gap, the defect's charge goes from +1 to −1. (+1/−1) lies 0.65 eV above the valence-band top and 0.39 eV below the conduction-band bottom. It takes more than one electron at once (negative U), and there the charge 0 lies 0.11 eV higher.", "Counting from the valence-band top, the study from r²SCAN+rVV10's energies, in the same gap, has (+1/−1) at 0.66 eV.", "At a charge of +1, it has 1 Se at 1.71 Å and 1 Pd at 1.73 Å. At a charge of −1, it has 1 Se at 1.51 Å.", "The remaining notes are on the crystal's structure and ground state.", "The crystal lies 10 meV per atom above another structure of this formula, one built by analogy with a form of PtSe₂, in space group P-3m1.", "In r²SCAN+rVV10, a gap as narrow as this crystal's is often half the real one, or less."]}, "run_times": {"this_property": ["Our DFT code, r²SCAN single point, 2 runs (6 atoms): 7 s (72 k-points) and 16 s (320 k-points) on 4 vCPUs (AMD EPYC).", "Our DFT code, r²SCAN single point with band energies (6 atoms, 162 k-points, bands at 277 k-points): 10 s on 16 vCPUs (AMD EPYC).", "Our DFT code, r²SCAN single point with band energies, 2 runs (6 atoms, 162 k-points): 10 s (bands at 15 k-points) and 12 s (bands at 44 k-points) on 4 vCPUs (AMD EPYC).", "Our DFT code, HSE06 single point with band energies (6 atoms, 126 k-points, bands at 8 k-points): 2.4 min on 16 vCPUs (Intel Xeon).", "Our DFT code, r²SCAN single point with band energies (6 atoms, 160 k-points, bands at 4 k-points): 16 s on 4 vCPUs (Intel Xeon).", "Our DFT code, r²SCAN DFPT Γ-point phonons, permittivity and Born charges with their ground state (6 atoms, 320 k-points, further k-points of its own for the field's response): 1.8 min on 16 vCPUs (Intel Xeon).", "pydefect, finite-size charge corrections, 14 runs: 1 to 3 s each on 4 vCPUs, summing to 30 s.", "Its runs, timed or not, include those on the perfect crystal, and the semilocal search for the defect's structures."]}}